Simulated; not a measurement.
{"formula": "Ni2HfSb", "space_group": "P6_3/mmc", "property": "a calculation that gave no result", "of": {"calculation": "a search for hops in a learned potential", "settings": {"ion": "Ni", "by": "vacancy"}}, "method": {"name": "a search for hops in a learned potential, for the crystal as relaxed in r²SCAN", "program": "UPET 0.3.1, and the DFT code"}, "caution": "The crystal's structure or ground state is in some doubt; see the notes after the results.", "structure": {"cell": {"a": 4.178, "c": 8.232}, "sites": [["Ni", "4f", "1/3", "2/3", 0.5966], ["Hf", "2c", "1/3", "2/3", 0.25], ["Sb", "2a", 0, 0, 0]], "relaxed_in": "r²SCAN", "starting_structure": "a calculated one from the Materials Project"}, "ground_state": {"method": "r²SCAN", "program": "dft", "energy_above_hull_meV_per_atom": 50, "magnetic_order": "none"}, "notes_on_the_results": {"notes": ["No barrier is given for Ni by vacancies, since the lowest path that was found between Ni's own sites needs a hop of 4.18 Å, while Sb's lie 2.54 Å from them, so that a cycle of jumps through those, which isn't tried, may be lower. So DFT had no sound path to calculate. The search ran in the learned potential PET-MAD, in a supercell of 72 atoms that repeats every 11.0 Å, with the crystal's lattice held. The vacancy and its saddles were then relaxed again in a cell of 288 atoms (16.6 Å), whose energies are given. Energies are counted from the vacancy's lowest form. The hops are one of 2.53 Å along c, with its saddle at 0.50 eV; one of 4.18 Å along a, at 2.21 eV; one of 2.89 Å, at 3.00 eV. As the potential relaxes them, without DFT, the hops that it followed to a saddle cross the crystal in the ab plane at 2.21 eV, which fails a check and may be far off. That figure doesn't count as a value. Every barrier, place, length and energy here, but the perfect crystal's, comes from structures that the learned potential relaxed and DFT didn't. Within one search, any second potential only recalculates the energies, with no atom moved, and its figures aren't given here.", "The remaining notes are on the crystal's structure and ground state.", "Learned potentials relaxed some other structures of this formula and put them higher, and DFT didn't calculate them, so one may still be lower."]}, "run_times": {"this_calculation": ["The learned potential PET-MAD, relaxations and nudged elastic bands for a vacancy's hops, then single points of the smaller cell in PET-OMat (71 atoms, at least 3 paths, minima and saddles relaxed again with 287 atoms): 8.8 min on 16 vCPUs (AMD EPYC)."]}}